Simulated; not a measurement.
{"formula": "ZrNAt", "space_group": "Pmmn", "property": "one free layer's structure and bands, and the energy to peel it off the crystal", "method": {"name": "r²SCAN+rVV10, with HSE06 for the gap that is marked so", "program": "dft", "known_error": "In our tests its exfoliation energies lay within the wide scatter of measurements for three crystals and 35% under the one measurement for a fourth, the gaps of 11 monolayers were on average a fifth narrower than tunnelling spectra give on a substrate (which itself narrows them), and the ionisation energies of three dichalcogenides were within 0.15 eV of the usual values on a substrate, so that with the narrow gaps their affinities came out 0.4 to 0.6 eV too large, while wide-gap BN's ionisation energy was 1.5 eV too small. Those tests were all without HSE06."}, "notes": ["X lies along the layer's a, and Y along its b.", "The layer's other figures leave out spin–orbit coupling.", "The layer was relaxed with about 14 Å of vacuum between its images, keeping its symmetry, and wasn't tested for distortions or unstable vibrations. Its cell is converged to about 0.3% by its stress, with any steps made between relaxations in fixed cells.", "The space group and the ground state are the bulk crystal's, as are the sizes of the errors in the later notes, though their warnings about the method hold for the layer too.", "The remaining notes are on the crystal's structure and ground state.", "Nearly all the compounds of At from which the hull is built are copies of like elements' compounds, so a missing competing phase is likelier than usual.", "Spin–orbit coupling, left out unless a result names it, is strong in At. In our r²SCAN tests it raised four astatides' formation energies by 0.2 eV per At atom, lowered KAtF₄'s by as much, and narrowed the astatides' gaps by up to 0.9 eV.", "The ground state's two gaps alone don't show whether spin–orbit coupling has inverted the bands.", "With spin–orbit coupling a gap in r²SCAN+rVV10 is usually too narrow, unless the bands are inverted, so it needn't be nearer the real one than the gap without."], "caution": "Some of these results are doubtful; see the notes after them.", "values": {"exfoliation_energy_meV_per_Å2": 17.2, "exfoliation_energy_meV_per_atom": 45, "layer_band_gap_eV": 1.19, "layer_gap_is_direct": null, "layer_least_direct_gap_eV": 1.22, "layer_least_direct_gap_at": "Γ", "layer_band_gap_hse06_eV": 1.68, "layer_band_gap_with_spin_orbit_eV": 0.7, "layer_ionisation_energy_eV": 5.44, "layer_electron_affinity_eV": 4.26, "layer_magnetic_order": "none", "layer_thickness_between_outermost_nuclei_Å": 6.47, "layer_strain_when_freed_percent": 0.0, "layer_spacing_in_the_crystal_Å": 9.71, "shortest_contact_between_layers_Å": 4.28}, "structure": {"free_layer": {"layer_group_in_its_standard_setting": "pmmn", "cell": {"a": 3.798, "b": 4.109, "gamma": 90.0}, "columns": ["element", "x", "y", "height_Å"], "atoms": [["Zr", 0.75, 0.75, -0.839], ["Zr", 0.25, 0.25, 0.839], ["N", 0.75, 0.25, -0.217], ["N", 0.25, 0.75, 0.217], ["At", 0.25, 0.75, -3.234], ["At", 0.75, 0.25, 3.234]], "relaxed_in": "r²SCAN+rVV10"}, "bulk_crystal": {"origin_choice": 2, "cell": {"a": 3.798, "b": 4.109, "c": 9.714}, "sites": [["Zr", "2a", 0.25, 0.25, 0.0863], ["N", "2b", 0.25, 0.75, 0.0225], ["At", "2b", 0.25, 0.75, 0.6669]], "relaxed_in": "r²SCAN+rVV10", "starting_structure": "a guess, made by putting other elements into another crystal's structure, with its cell estimated from like compounds, by learned potentials and a fit to DFT's volumes"}}, "ground_state": {"method": "r²SCAN+rVV10", "program": "dft", "energy_above_hull_meV_per_atom": 0, "magnetic_order": "none"}, "notes_on_the_results": {"notes": ["The layer's gap comes out indirect, with its valence top at a point 0.9 of the way from Γ to X and its conduction bottom at Γ, but by under 0.1 eV, too little for the method to settle.", "In HSE06, by the DFT code, at the same positions and without spin–orbit coupling, the layer's gap is 1.68 eV, direct or nearly so. The crystal's gap in HSE06 is 1.55 eV.", "In the DFT code's r²SCAN+rVV10, the layer's gap is 0.70 eV with spin–orbit coupling and 1.19 eV without. The gaps alone don't show whether it has inverted the bands.", "The shortest contact between the crystal's layers is At–At, which may be partly a chemical bond, unlike those in the van der Waals crystals of our tests.", "The remaining notes are on the crystal's structure and ground state.", "At its size, the gap in r²SCAN+rVV10 is typically 20 to 40% too narrow, by our tests, and can be under half the real one."]}, "run_times": {"this_property": ["r²SCAN+rVV10 single point, 6 runs (6 atoms): from 9 s (108 k-points) to 20 s (36 k-points, cell with vacuum) on 4 vCPUs (Intel Xeon), summing to 84 s.", "r²SCAN+rVV10 relaxation in a fixed cell, 3 runs (6 atoms, 36 k-points, cell with vacuum): from 49 s (4 steps) to 64 s (5 steps) on 4 vCPUs (Intel Xeon), summing to 2.8 min.", "r²SCAN+rVV10 single point with band energies, 4 runs (6 atoms): from 25 s (36 k-points, bands at 20 k-points, cell with vacuum) to 35 s (30 k-points, bands at 74 k-points) on 4 vCPUs (Intel Xeon), summing to 2.0 min.", "HSE06 single point with band energies, 2 runs (6 atoms, bands at 3 k-points): 13 s (147 k-points) and 38 s (50 k-points) on 16 vCPUs.", "r²SCAN+rVV10+SOC single point with band energies, 2 runs (6 atoms, 24 k-points, cell with vacuum): 16 s (bands at 13 k-points) and 5.4 min (with a search for the band edges over many further k-points) on 16 vCPUs.", "Together these used 2.2 vCPU-hours."]}}